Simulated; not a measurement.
{"formula": "NaMnAs", "space_group": "P4/nmm", "property": "band gap", "method": {"name": "HSE06, without phonons or spin–orbit coupling", "program": "dft", "known_error": "We have no test on such magnets, and in our tests on 44 magnetic insulators of 3d metals HSE06 missed the measured gap by 0.7 eV on average."}, "notes": ["The remaining notes are on the crystal's structure and ground state.", "r²SCAN can choose the wrong magnetic order, or give one to a crystal that really has none."], "structure": {"origin_choice": 2, "cell": {"a": 4.178, "c": 7.042}, "sites": [["Na", "2c", 0.25, 0.25, 0.3561], ["Mn", "2a", 0.75, 0.25, 0], ["As", "2c", 0.25, 0.25, 0.7877]], "relaxed_in": "r²SCAN", "starting_structure": "a measured one from the Crystallography Open Database"}, "values": {"band_gap_eV": 1.64, "gap_type": "indirect", "valence_top_at": "Γ", "conduction_bottom_at": "M", "least_direct_gap_eV": 1.83, "least_direct_gap_at": "Γ"}, "ground_state": {"method": "r²SCAN", "program": "dft", "energy_above_hull_meV_per_atom": 0, "band_gap_eV": 0.97, "magnetic_order": "antiferromagnetic"}, "run_times": {"this_property": ["HSE06 single point with band energies (6 atoms, 75 k-points, bands at 6 k-points, spin-polarised): 23 s on 16 vCPUs (AMD EPYC)."]}}